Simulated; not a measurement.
{"material": "amorphous Al₇₄Si₁₈Y₈ oxide", "nominal_atomic_percent": {"Al": 28.57, "O": 61.39, "Si": 6.95, "Y": 3.09}, "how_its_cells_were_made": "The learned potential PET-MAD-S 1.6 cooled 6 melts of about 101 atoms (starting temperature 3100 to 3700 K) at 69 to 81 K/ps, with its pressure corrected to DFT's, to 45% of their starting temperature, and then to 300 K in a few ps. VASP, in r²SCAN+rVV10 without spin, then relaxed each glass's atoms and volume at 0 K. Springs kept the hot anions from pairing. So fast a quench leaves more disorder than a real glass has, and the composition may really crystallise or unmix.", "cell": "Number 1 of 6. One cell's values scatter about the glass's.", "atoms_in_the_cell": {"Al": 29, "O": 62, "Si": 7, "Y": 3}, "structure": {"method": "A learned potential's quench, last relaxed in r²SCAN+rVV10 by our DFT code.", "cubic_cell_side_angstrom": 10.454, "positions_angstrom": {"Al": [[2.13, 8.0, 6.35], [1.29, 3.36, 2.93], [6.17, 6.38, 6.51], [8.89, 6.62, 2.94], [6.93, 2.26, 8.48], [8.52, 3.23, 3.53], [1.92, 7.61, 9.44], [0.96, 2.83, 10.24], [9.9, 5.59, 10.37], [10.35, 4.66, 4.97], [8.8, 7.41, 5.9], [4.96, 4.32, 7.89], [2.2, 3.1, 7.21], [2.77, 4.86, 5.28], [8.9, 2.1, 6.11], [3.8, 1.27, 5.93], [5.73, 3.97, 2.09], [5.09, 7.4, 9.25], [8.36, 4.89, 7.58], [7.46, 7.71, 1.04], [3.48, 9.54, 3.31], [6.21, 5.08, 10.19], [0.1, 8.83, 2.41], [4.7, 7.08, 2.03], [6.61, 0.88, 5.43], [0.54, 5.75, 7.4], [1.87, 6.88, 3.4], [6.39, 8.23, 3.99], [3.99, 1.53, 9.09]], "O": [[8.03, 1.81, 4.57], [5.26, 6.12, 7.92], [10.16, 6.3, 5.87], [1.0, 6.39, 10.35], [4.66, 8.29, 0.58], [1.51, 4.85, 3.89], [5.08, 5.4, 1.35], [7.06, 3.95, 0.84], [3.02, 1.99, 0.1], [3.3, 0.12, 4.66], [0.15, 7.13, 3.08], [5.78, 7.93, 5.76], [6.74, 9.6, 1.04], [8.74, 6.26, 1.06], [1.44, 7.17, 7.76], [4.22, 4.53, 4.24], [4.99, 0.35, 9.87], [1.01, 9.33, 6.09], [6.6, 6.81, 10.11], [8.65, 8.41, 2.25], [1.34, 3.8, 1.25], [7.15, 4.13, 8.61], [9.08, 4.92, 3.63], [9.69, 5.49, 8.56], [7.92, 7.26, 4.42], [3.45, 6.83, 9.54], [9.06, 3.83, 6.31], [7.8, 1.81, 9.91], [8.89, 9.06, 6.39], [7.51, 1.52, 6.99], [4.72, 2.6, 2.0], [5.23, 2.47, 8.19], [1.17, 4.44, 6.37], [10.2, 0.99, 6.43], [2.49, 6.75, 5.13], [5.74, 8.71, 8.3], [5.29, 2.2, 5.21], [6.76, 10.0, 4.19], [7.81, 6.45, 7.0], [6.1, 4.61, 6.09], [8.55, 2.31, 1.98], [4.64, 8.29, 3.41], [3.53, 8.72, 6.95], [9.63, 3.74, 10.45], [6.48, 7.18, 2.44], [2.41, 2.42, 5.5], [2.23, 1.83, 2.68], [1.9, 8.83, 3.07], [1.63, 3.64, 8.85], [3.54, 4.29, 6.86], [10.16, 9.76, 8.54], [1.98, 9.34, 9.66], [0.45, 1.22, 10.14], [4.69, 4.37, 9.64], [3.0, 1.46, 7.63], [5.29, 0.09, 6.4], [6.64, 3.81, 3.59], [4.09, 0.09, 1.83], [10.38, 2.86, 4.04], [10.39, 9.36, 0.74], [3.01, 6.49, 2.14], [10.1, 10.28, 3.35]], "Si": [[5.51, 3.78, 4.82], [0.56, 10.09, 9.92], [8.31, 2.92, 0.49], [3.48, 1.68, 1.63], [5.18, 9.82, 0.64], [5.08, 9.01, 6.89], [10.15, 9.86, 6.94]], "Y": [[1.16, 0.72, 4.57], [2.95, 5.13, 0.33], [8.16, 0.11, 2.58]]}}, "density": {"method": "The volume that VASP's r²SCAN+rVV10 gave after the learned potential's quench.", "known_error": "It was 4% from the measured density (root mean square) in 45 oxide glasses and dense films.", "g_per_cm3": 3.25}, "thermal_conductivity": {"method": "Calculated by the harmonic theory of Allen and Feldman, in r²SCAN+rVV10 without spin, by our plane-wave PAW DFT code. That relaxed the cell's atoms again at its volume, to 0.003 eV/Å, and found its force constants by perturbation theory, at 500 eV and Γ. They were interpolated to 4×4×4 wavevectors, with the long-ranged forces of the Born charges. A mode's diffusivity sums its couplings to the others by the heat flux, and we gave that sum's delta function a Gaussian's standard deviation of 1.5 meV, which is four spacings of the lower half of the modes. The modes have Bose–Einstein statistics, and the structure is frozen at every temperature. Anharmonicity, the long free paths of sound waves, any electrons' heat and a film's interfaces are left out.", "known_error": "It usually reads low, and it failed its check on films. For about 55 bulk oxide glasses at room temperature, it gave a median 0.8 of the measured value, and 0.65 to 1.1 for eight in ten. About a quarter of those were measured as diffusivities, which we multiplied by our own heat capacities. For 19 oxide and nitride films the median was 0.8 too, but that range was 0.5 to 1.6, and it predicted the changes between one laboratory's films no better than assuming none. In–Zn and In–Ga–Zn oxides read 0.45 to 0.75, and no oxide of Hf or Zr could be checked. Other temperatures are nearly unchecked, and the cold values can be much lower still, as Si₃N₄'s was at 100 K.", "at_300_k_w_per_m_k": 1.25, "along_x_y_and_z_at_300_k_w_per_m_k": [1.25, 1.18, 1.31], "by_temperature_w_per_m_k": {"100 K": 0.496, "150 K": 0.77, "200 K": 0.98, "250 K": 1.13, "300 K": 1.25, "400 K": 1.39, "500 K": 1.48, "600 K": 1.53}}, "dielectric_response": {"method": "Perturbation theory in r²SCAN+rVV10 by our DFT code, on a shifted 2×2×2 mesh, with the ions' part from the harmonic modes at Γ. One soft mode can dominate that part in a cell.", "known_error": "These weren't themselves checked against measurements. In 356 oxide cells both constants were a median 2% above those of a method in VASP, whose static constant erred by about 25% against measured oxides. That one was 1.6 to 1.8 times too high for five of nine films with much La or Zr, and only 0.4 to 0.6 of the four highest measured constants, those of Nb₂O₅, SrTa₂O₆, LaLuO₃ and a bismuth borate.", "electronic_dielectric_constant": 2.81, "static_dielectric_constant": 8.57, "mean_born_charges_e": {"Al": 2.79, "O": -1.84, "Si": 3.23, "Y": 3.56}}, "run_times": ["r²SCAN+rVV10 relaxation, perturbation theory with a field and Allen–Feldman sums in our DFT code (101 atoms): 475 s on 16 vCPUs (AMD EPYC)."]}